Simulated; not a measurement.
{"formula": "Sr2Sb2S5", "space_group": "Ima2", "property": "Bader charges", "method": {"name": "r²SCAN+rVV10, with Bader's analysis of the density", "program": "our DFT code", "known_error": "In our tests on over 100 crystals, our DFT code's and VASP's mean charges of an element differed by 0.01 e in the median, and by about 0.3 e at most, in perchlorates, where our DFT code's match a calculation with all the electrons."}, "notes": ["Sites are numbered by element in the order of the structure's list, and are given only where an element's atoms differ by 0.05 e or more.", "A Bader charge is not an oxidation state: in a salt it's usually smaller, and in an alloy it also counts how the atoms share the space.", "Our own script averages the atoms' charges, and gives any maximum of the density on a bond between two like atoms of a non-metal or metalloid to those atoms.", "The values leave out spin–orbit coupling.", "The remaining notes are on the crystal's structure and ground state.", "Without spin–orbit coupling, a narrow gap in r²SCAN+rVV10 of a compound of Sb, Te, Hg or Tl can be too wide as well as too narrow."], "values": {"mean_charges_e": {"Sr": 1.57, "Sb": 1.21, "S": -1.11}, "charges_of_unlike_sites_e": {"Sb1": 1.26, "Sb2": 1.17, "S1": -1.11, "S2": -1.16, "S3": -1.06}, "mean_basin_volumes_Å3": {"Sr": 20.2, "Sb": 23.7, "S": 32.1}}, "structure": {"cell": {"a": 17.607, "b": 7.479, "c": 7.547}, "sites": [["Sr", "8c", 0.1124, 0.0017, 0], ["Sb", "4a", 0, 0, 0.4792], ["Sb", "4b", 0.25, 0.4989, 0.0554], ["S", "4b", 0.25, 0.7038, 0.4336], ["S", "8c", 0.0305, 0.7245, 0.208], ["S", "8c", 0.1462, 0.1292, 0.3766]], "relaxed_in": "r²SCAN+rVV10", "starting_structure": "a calculated one from the Alexandria database"}, "ground_state": {"method": "r²SCAN+rVV10", "program": "our DFT code", "energy_above_hull_meV_per_atom": 115, "magnetic_order": "none"}, "notes_on_the_results": {"notes": ["The remaining notes are on the crystal's structure and ground state.", "Another structure of this formula, one built by analogy with a form of Ca₂Sb₂S₅, in space group P2_1/c, lies 113 meV per atom below the crystal."]}, "run_times": {"this_property": ["Our DFT code, r²SCAN+rVV10 single point with Bader charges (18 atoms, 75 k-points): 23 s on 16 vCPUs (Intel Xeon)."]}}